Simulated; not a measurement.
{"material": "amorphous SiO₂/largely crystalline HfO₂ with an oxide layer of 50% Ba and 50% Sc", "family": "dipole layers between amorphous silica and largely crystalline hafnia", "design": {"dopant": "Sc", "codopant": "Ba", "share": 50}, "added_cations_1e14_per_cm2": {"Ba": 3.63, "Sc": 3.63}, "method": "Learned potentials made this structure. NEP89 quenched the two films, and PET-MAD relaxed them, and then, with every mass set to 25 u, melted the middle of the stack at 5000 K, held it at 3200 K for 4.5 ps, cooled it to 1400 K in 9 ps and then to 100 K, and relaxed it. r²SCAN at 500 eV (PAW, Γ point, dipole correction) then relaxed it for up to 12 steps, towards 0.12 eV/Å. Atoms tagged 0 stayed where the potentials put them, and those tagged 2 moved as one body. The undoped stacks' and crystalline oxides' values were calculated beforehand in the DFT code, with the same PAW files. A threshold shift is the vacuum step of a blank, which is the same stack with a layer of HfO₂, less this stack's.", "check_against_measurements": "This method missed its check: for six elements, differences between mean shifts were 0.32 V off, where 0.25 was allowed and predicting no change gives 0.44. That supports a large change's direction, and not its size. The other quantities are unchecked. No measured shift was compared for Ba. Measured with Sc alone, in other stacks: −0.05 V for a whole film of its oxide, with fixed charge taken out (Adachi et al., ECS Transactions 11(4), 157, 2007).", "limits": "There is no silicon channel, gate metal or fixed charge, and the layer was put at the interface by hand. The potentials have no explicit long-range electrostatics. PET-MAD's energies favour large dipoles more than r²SCAN's do, so it probably exaggerates differences between layers. The slab's free faces can set its gap. The melt's height is fixed by an assumed volume for each oxide, which the added thickness mostly repeats.", "note": "This is one small glass. Its step scatters from glass to glass by 0.6 to 1.2 V, depending on the layer, so only the mean of many is a prediction. A state's shares are as the DFT code divides it among the atoms, and another division would give other shares.", "zero_of_the_shifts": "The blank only adds HfO₂ to HfO₂, which should shift nothing, yet its vacuum step lies 0.26 ± 0.05 V from that of the stack with no layer, for an unknown cause. So the zero of these shifts is unsure by about that much, and those from the blank were mostly more negative than the measured ones.", "threshold_shift_of_all_cells_V": {"mean": -0.88, "standard_error": 0.081, "cells": 128, "mean_from_the_stack_with_no_layer": -0.615}, "r2SCAN": {"vacuum_step_hafnia_less_silica_eV": -0.209, "slab_gap_eV": 4.081, "highest_filled_state_shares": {"O": 0.95, "Si": 0.0, "Hf": 0.04, "Sc": 0.0, "Ba": 0.0}, "lowest_empty_state_shares": {"O": 0.42, "Si": 0.02, "Hf": 0.53, "Sc": 0.02, "Ba": 0.01}, "threshold_shift_V": -1.068, "largest_force_left_eV_per_angstrom": 0.065, "dopants": {"Ba": {"effective_coordination_number": 5.6, "oxygen_bond_angstrom": 2.72, "share_of_its_oxygens_on_Si": 0.65, "share_of_its_oxygens_on_Hf": 0.4}, "Sc": {"effective_coordination_number": 4.43, "oxygen_bond_angstrom": 2.019, "share_of_its_oxygens_on_Si": 0.76, "share_of_its_oxygens_on_Hf": 0.35}}, "Si_O_Si_bridges": 39, "oxygens_on_one_Si": 18, "O_O_bonds": 0}, "structure_from_the_learned_potentials": {"cell_angstrom": [10.5, 10.5, 29.0], "elements": "O O O O O O Si O Si Si Si O O O O O Si Si Si O O O O O O Si Si Si O O O Si O O O O Si O O O O Si O O O O Si Si O O Si Si O O Si O O O O O Si Si Si Si O O O Si O O O Si O O Hf O O Hf Hf Hf O O O Hf O O O O Hf O O O Hf O O Hf O O O O Hf O Hf O O Hf O O O O O O Hf Hf Hf O Hf Hf O O O Hf Hf O Hf O O O Hf O Hf O O O O O O O O Hf Hf O O Hf O O O Sc Sc O Ba O Ba Sc O O O Ba Ba O O Sc", "tags": "010001100100101110101101100111011110100001101111011100001100000110101010222211121121122122122121222111221222211122111111122211121211212121222211111111111111111111", "positions_angstrom": [[2.609, 7.785, 8.129], [7.206, 4.94, 11.463], [5.663, 5.964, 8.346], [4.306, 8.141, 6.181], [8.296, 1.01, 6.018], [8.034, 7.333, 12.292], [9.022, 2.117, 10.977], [8.242, 5.737, 7.341], [5.286, 4.387, 8.28], [0.868, 5.753, 10.908], [10.488, 8.053, 6.295], [6.395, 3.799, 7.271], [1.47, 4.611, 9.908], [2.153, 3.563, 5.561], [5.404, 3.869, 9.781], [1.176, 9.682, 9.462], [1.705, 4.174, 13.407], [8.825, 5.439, 5.855], [1.272, 8.124, 8.979], [3.838, 4.085, 7.618], [4.931, 1.022, 10.231], [0.875, 2.844, 13.217], [0.274, 1.742, 5.851], [5.66, 2.92, 12.111], [8.842, 9.826, 13.125], [6.728, 1.001, 6.348], [0.624, 3.317, 6.095], [4.192, 7.817, 14.333], [7.68, 6.82, 9.702], [9.86, 0.73, 10.638], [6.477, 1.127, 7.976], [5.886, 0.174, 9.148], [1.451, 5.476, 12.375], [6.891, 9.79, 9.955], [6.053, 0.32, 12.592], [6.797, 8.0, 7.365], [0.724, 3.345, 9.223], [1.538, 8.068, 5.777], [9.853, 0.628, 8.045], [2.889, 5.972, 6.106], [6.051, 10.086, 5.924], [6.049, 4.779, 16.777], [1.361, 1.832, 9.304], [4.785, 4.361, 5.201], [3.675, 1.178, 12.678], [9.867, 3.224, 10.109], [5.018, 1.334, 11.832], [0.326, 0.557, 9.331], [9.567, 6.902, 5.557], [7.545, 2.442, 10.308], [8.791, 8.271, 13.545], [8.232, 6.216, 11.123], [9.976, 4.324, 5.525], [4.895, 9.647, 8.245], [7.15, 6.618, 8.158], [6.222, 2.207, 5.364], [5.144, 4.832, 18.196], [1.287, 7.212, 10.314], [7.487, 4.775, 5.092], [0.604, 3.731, 7.649], [3.409, 4.463, 6.084], [5.507, 8.925, 6.927], [6.265, 3.812, 5.65], [6.541, 3.553, 10.872], [3.882, 8.871, 13.146], [0.049, 7.833, 7.947], [8.729, 2.154, 12.548], [2.859, 7.511, 6.546], [9.746, 5.753, 10.979], [9.984, 9.557, 5.946], [10.29, 7.722, 13.73], [9.77, 0.587, 6.438], [8.847, 3.531, 21.894], [1.854, 8.782, 21.901], [7.098, 10.196, 22.379], [3.598, 1.136, 23.908], [1.761, 4.584, 18.119], [0.049, 0.856, 18.453], [1.964, 3.599, 19.798], [5.349, 2.283, 23.482], [4.128, 0.32, 17.55], [8.766, 1.851, 18.348], [3.603, 8.827, 23.859], [6.898, 8.24, 16.602], [5.03, 4.359, 15.588], [1.851, 6.06, 22.091], [7.1, 6.387, 23.904], [0.146, 4.796, 20.317], [7.099, 4.946, 22.378], [1.85, 3.532, 21.897], [0.373, 2.34, 19.72], [5.353, 3.529, 21.895], [3.599, 10.195, 22.383], [9.306, 4.836, 18.198], [8.849, 8.78, 21.898], [7.127, 1.49, 16.863], [0.101, 6.386, 23.906], [5.348, 0.808, 22.094], [7.1, 1.137, 23.904], [10.42, 7.58, 19.721], [0.394, 6.053, 18.465], [4.893, 6.532, 13.65], [8.849, 2.284, 23.479], [3.601, 3.578, 23.853], [1.52, 9.666, 17.944], [1.852, 7.531, 23.484], [1.85, 0.81, 22.093], [0.099, 1.138, 23.906], [3.602, 6.385, 23.904], [3.502, 2.47, 19.374], [8.588, 1.258, 15.543], [6.016, 1.742, 18.889], [0.1, 10.197, 22.382], [3.6, 4.946, 22.378], [4.702, 6.628, 19.228], [6.565, 7.019, 19.853], [5.291, 3.378, 19.775], [3.172, 9.319, 16.812], [7.153, 4.194, 20.183], [7.853, 8.188, 14.863], [3.762, 4.935, 20.294], [5.35, 7.532, 23.48], [1.85, 2.283, 23.482], [0.099, 8.828, 23.857], [5.323, 10.279, 19.09], [4.898, 8.302, 18.054], [5.985, 1.275, 15.138], [8.85, 0.807, 22.091], [1.693, 8.805, 19.813], [5.348, 8.78, 21.895], [8.216, 8.132, 19.873], [7.106, 9.815, 20.185], [5.35, 6.058, 22.089], [0.194, 10.179, 20.213], [7.097, 8.829, 23.854], [8.357, 8.23, 17.952], [7.1, 3.58, 23.856], [6.679, 10.13, 17.409], [0.097, 3.579, 23.853], [0.1, 4.947, 22.379], [8.85, 7.532, 23.483], [8.851, 6.059, 22.092], [2.685, 7.194, 19.093], [9.02, 3.54, 19.647], [7.103, 3.57, 16.86], [2.845, 0.013, 15.263], [1.315, 4.84, 14.843], [1.043, 6.799, 14.965], [4.589, 0.086, 14.222], [2.894, 7.587, 15.323], [9.813, 3.55, 15.912], [6.57, 6.273, 16.621], [3.164, 2.579, 16.527], [7.751, 0.872, 13.753], [0.852, 1.787, 16.986], [3.574, 9.874, 20.183], [5.096, 8.761, 15.374], [1.082, 0.372, 13.203], [5.546, 8.27, 11.238], [0.288, 6.803, 16.68], [3.298, 3.935, 13.4], [5.018, 4.56, 13.673]]}, "structure_after_r2SCAN": {"cell_angstrom": [10.5, 10.5, 29.0], "elements": "O O O O O O Si O Si Si Si O O O O O Si Si Si O O O O O O Si Si Si O O O Si O O O O Si O O O O Si O O O O Si Si O O Si Si O O Si O O O O O Si Si Si Si O O O Si O O O Si O O Hf O O Hf Hf Hf O O O Hf O O O O Hf O O O Hf O O Hf O O O O Hf O Hf O O Hf O O O O O O Hf Hf Hf O Hf Hf O O O Hf Hf O Hf O O O Hf O Hf O O O O O O O O Hf Hf O O Hf O O O Sc Sc O Ba O Ba Sc O O O Ba Ba O O Sc", "tags": "010001100100101110101101100111011110100001101111011100001100000110101010222211121121122122122121222111221222211122111111122211121211212121222211111111111111111111", "positions_angstrom": [[2.609, 7.785, 8.129], [7.272, 4.787, 11.386], [5.663, 5.964, 8.346], [4.306, 8.141, 6.181], [8.296, 1.01, 6.018], [7.999, 7.186, 12.225], [9.1, 2.075, 11.0], [8.242, 5.737, 7.341], [5.286, 4.387, 8.28], [0.863, 5.737, 10.86], [10.488, 8.053, 6.295], [6.395, 3.799, 7.271], [1.507, 4.611, 9.873], [2.153, 3.563, 5.561], [5.448, 3.8, 9.754], [1.206, 9.68, 9.436], [1.749, 3.875, 13.047], [8.825, 5.439, 5.855], [1.271, 8.122, 8.976], [3.838, 4.085, 7.618], [4.94, 0.975, 10.182], [0.935, 2.607, 12.588], [0.274, 1.742, 5.851], [5.756, 2.732, 12.055], [8.942, 9.645, 12.929], [6.728, 1.001, 6.348], [0.624, 3.317, 6.095], [4.135, 7.53, 14.038], [7.67, 6.776, 9.684], [9.925, 0.696, 10.634], [6.477, 1.127, 7.976], [5.918, 0.143, 9.132], [1.362, 5.406, 12.354], [6.94, 9.735, 9.882], [6.03, 0.08, 12.453], [6.797, 8.0, 7.365], [0.752, 3.33, 9.22], [1.538, 8.068, 5.777], [9.853, 0.628, 8.045], [2.889, 5.972, 6.106], [6.051, 10.086, 5.924], [5.985, 4.444, 16.496], [1.399, 1.823, 9.25], [4.785, 4.361, 5.201], [3.7, 1.032, 12.644], [9.899, 3.195, 10.101], [5.032, 1.189, 11.79], [0.358, 0.559, 9.31], [9.567, 6.902, 5.557], [7.631, 2.316, 10.248], [8.81, 8.112, 13.408], [8.232, 6.102, 11.06], [9.976, 4.324, 5.525], [4.895, 9.647, 8.245], [7.15, 6.618, 8.158], [6.222, 2.207, 5.364], [5.134, 4.556, 17.932], [1.291, 7.214, 10.316], [7.487, 4.775, 5.092], [0.604, 3.731, 7.649], [3.409, 4.463, 6.084], [5.507, 8.925, 6.927], [6.265, 3.812, 5.65], [6.603, 3.397, 10.805], [3.806, 8.626, 12.893], [0.049, 7.833, 7.947], [8.7, 2.07, 12.553], [2.859, 7.511, 6.546], [9.752, 5.715, 10.85], [9.984, 9.557, 5.946], [10.267, 7.478, 13.609], [9.77, 0.587, 6.438], [8.813, 3.018, 21.582], [1.82, 8.269, 21.588], [7.064, 9.682, 22.067], [3.564, 0.623, 23.596], [1.745, 4.068, 17.8], [-0.007, 0.385, 18.097], [1.943, 3.11, 19.496], [5.315, 1.77, 23.17], [4.073, -0.122, 17.317], [8.712, 1.42, 18.1], [3.569, 8.314, 23.547], [6.846, 7.863, 16.378], [4.915, 4.048, 15.334], [1.817, 5.547, 21.779], [7.066, 5.873, 23.591], [0.143, 4.307, 20.002], [7.065, 4.432, 22.066], [1.816, 3.019, 21.584], [0.382, 1.84, 19.362], [5.318, 3.016, 21.583], [3.565, 9.682, 22.07], [9.309, 4.362, 17.892], [8.815, 8.267, 21.585], [7.073, 1.11, 16.689], [0.067, 5.873, 23.593], [5.314, 0.295, 21.781], [7.066, 0.624, 23.592], [10.379, 7.081, 19.4], [0.423, 5.572, 18.146], [4.922, 6.316, 13.328], [8.814, 1.77, 23.167], [3.567, 3.064, 23.541], [1.459, 9.225, 17.646], [1.818, 7.018, 23.171], [1.816, 0.296, 21.78], [0.065, 0.624, 23.594], [3.567, 5.871, 23.592], [3.511, 2.047, 19.032], [8.549, 0.902, 15.377], [5.992, 1.312, 18.673], [0.066, 9.684, 22.07], [3.566, 4.432, 22.065], [4.671, 6.257, 19.049], [6.596, 6.572, 19.527], [5.282, 2.999, 19.461], [3.137, 8.884, 16.566], [7.14, 3.759, 19.879], [7.807, 8.119, 14.671], [3.716, 4.487, 19.99], [5.316, 7.019, 23.167], [1.816, 1.77, 23.169], [0.065, 8.315, 23.545], [5.289, 9.869, 18.849], [4.875, 7.823, 17.761], [5.943, 0.959, 14.973], [8.816, 0.294, 21.779], [1.614, 8.332, 19.505], [5.314, 8.267, 21.582], [8.236, 7.699, 19.559], [7.075, 9.347, 19.892], [5.316, 5.544, 21.777], [0.099, 9.677, 19.889], [7.063, 8.315, 23.542], [8.363, 7.879, 17.64], [7.066, 3.066, 23.543], [6.595, 9.734, 17.178], [0.063, 3.066, 23.54], [0.065, 4.434, 22.066], [8.816, 7.019, 23.17], [8.816, 5.546, 21.779], [2.592, 6.736, 18.728], [9.008, 3.081, 19.346], [6.968, 3.181, 16.651], [2.796, -0.377, 15.051], [1.413, 4.294, 14.584], [1.054, 6.316, 14.61], [4.567, -0.218, 14.084], [2.85, 7.196, 15.002], [9.753, 3.2, 15.615], [6.633, 5.865, 16.199], [3.101, 2.198, 16.276], [7.738, 0.601, 13.607], [0.756, 1.326, 16.613], [3.527, 9.353, 19.88], [5.035, 8.42, 15.117], [1.1, 0.061, 13.032], [5.536, 8.128, 11.073], [0.273, 6.226, 16.324], [3.338, 3.818, 12.822], [5.008, 4.356, 13.43]]}, "run_times": ["melt and quench of 2 cells with the learned potential PET-MAD, 64 runs (162 atoms): 1,989 to 7,762 s each on 4 vCPUs (AMD EPYC, Intel Xeon).", "r²SCAN relaxation, 128 runs (162 atoms): 109 to 644 s each on 16 vCPUs (AMD EPYC, Intel Xeon).", "HSE06 single point, 4 runs (162 atoms): 524 to 730 s each on 16 vCPUs (AMD EPYC)."]}